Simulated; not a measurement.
{"formula": "UNCl", "space_group": "P4/nmm", "property": "lattice thermal conductivity", "of": {"temperature_K": 300}, "method": {"name": "the phonons' Boltzmann equation with three-phonon, four-phonon and isotope scattering but none by spins, and wave-like tunnelling between branches, on forces from r²SCAN", "program": "The DFT code, phono3py 4.13 and FourPhonon 1.3, with our own scripts for the force constants", "known_error": "In our test of r²SCAN near 300 K on 44 crystals that are bonded in three dimensions, it lay typically 13% above single crystals' measured values and 50% above polycrystals', and one in ten was off by a factor of 2. None of those was a metal or a magnet, or held hydrogen."}, "notes": ["The conductivity is a mean over directions, for the perfect lattice as it is at 0 K, whether or not that survives to this temperature.", "The force constants were fitted to the forces in 54 randomly displaced supercells, without the long-range forces of Born charges, for which the crystal's gap in r²SCAN is too narrow.", "The strongest bonds set the cubic forces' share, which says little of a loosely held atom.", "The carriers' medians are weighted by the heat that each mode carries, and that of the free path needn't be the product of the other two. These medians follow whichever modes still carry the heat, so more scattering can raise them.", "The carriers' speed along a direction is only its part that way, and the figures that name no direction are of the mean.", "Branches are counted from the lowest at each wavevector.", "The phonons' mesh has 2,025 wavevectors, and a listed mode's share of the heat is that of all its equivalent wavevectors together. The modes nearest Γ also stand for the longer waves that the mesh misses, so their shares, and those of the lowest frequencies, depend on the mesh.", "Tunnelling between branches is in the conductivity, and is left out of the shares of the heat and of the medians.", "The grains' walls are taken to scatter every phonon. The values by axis within one grain include tunnelling.", "The heat capacity and the diffusivity too are the vibrations' alone.", "Wavevectors q are in the reciprocal axes of the conventional cell.", "The vibrations are calculated without spin–orbit coupling, which can shift them with such heavy atoms.", "The remaining notes are on the crystal's structure and ground state.", "A partly filled 5f shell has several states in r²SCAN, and a calculation can end in one that is up to 0.1 eV per atom above the lowest, with another gap and another ranking of the magnetic orders. In our tests against measurement, r²SCAN bound U₂N₃ too strongly, by 0.12 to 0.15 eV per atom, though it had UN's formation energy right.", "The ground state's moments on uranium are the spins alone, without the orbital moments that spin–orbit coupling brings. The real moments on uranium, and their order, may be quite different, or they may vanish.", "r²SCAN puts the filled 5f levels of uranium too high and the empty ones too low, so the real gap may be much wider than r²SCAN's, as it was by 1.5 to 2 eV in our tests of three dioxides.", "r²SCAN can choose the wrong magnetic order, or give one to a crystal that really has none."], "caution": "Some of these results are doubtful; see the notes after them.", "structure": {"origin_choice": 2, "cell": {"a": 3.971, "c": 6.904}, "sites": [["U", "2c", 0.25, 0.25, 0.165], ["N", "2a", 0.75, 0.25, 0], ["Cl", "2c", 0.25, 0.25, 0.628]], "relaxed_in": "r²SCAN", "starting_structure": "a measured one from the Crystallography Open Database"}, "values": {"conductivity_W_per_m_K": 5.8, "conductivity_by_axis_W_per_m_K": {"a": 8.3, "b": 8.3, "c": 0.85}, "isotopically_pure_conductivity_W_per_m_K": 5.9, "conductivity_in_100_nm_grains_W_per_m_K": 4.7, "conductivity_by_axis_within_one_100_nm_grain_W_per_m_K": {"a": 6.7, "b": 6.7, "c": 0.6}, "frequency_below_which_heat_is_carried_in_100_nm_grains_cm-1": {"50%": 111, "90%": 432}, "percent_of_heat_by_the_lowest_three_branches_in_100_nm_grains": 47, "lattice_thermal_diffusivity_mm2_per_s": 2.9, "isochoric_heat_capacity_MJ_per_m3_K": 2.0, "heat_carriers": {"median_free_path_nm": 9.4, "median_speed_km_per_s": 2.4, "median_lifetime_ps": 5.3, "percent_of_heat_capacity_that_carries_half_the_heat": 7.3}, "heat_carriers_along_the_best_direction": {"median_speed_km_per_s": 2.2, "median_lifetime_ps": 5.2, "percent_of_heat_capacity_that_carries_half_the_heat": 4.4}, "heat_carriers_along_the_worst_direction": {"median_speed_km_per_s": 1.0, "median_lifetime_ps": 16, "percent_of_heat_capacity_that_carries_half_the_heat": 0.29}, "frequency_below_which_heat_is_carried_cm-1": {"50%": 80, "90%": 413}, "percent_of_heat_by_frequency_cm-1": {"0 to 50": 31, "50 to 100": 25, "100 to 150": 12, "150 to 200": 5, "200 to 250": 0, "250 to 300": 0, "300 to 350": 4, "350 to 400": 10, "400 to 450": 5, "450 to 500": 2, "over 500": 5}, "percent_of_heat_by_branch": {"1": 15, "2": 18, "3": 22, "4": 1, "5": 2, "6": 3, "7 to 18": 38}, "modes_that_carry_the_most_heat": [{"branch": 3, "at": "q = (1/15, 0, 0)", "equivalent_wavevectors": 4, "frequency_cm-1": 25, "speed_km_per_s": 4.3, "lifetime_ps": 88, "percent_of_heat": 4.1}, {"branch": 3, "at": "q = (1/15, 0, 1/9)", "equivalent_wavevectors": 8, "frequency_cm-1": 28, "speed_km_per_s": 3.9, "lifetime_ps": 22, "percent_of_heat": 1.4}, {"branch": 2, "at": "q = (1/15, 1/15, 0)", "equivalent_wavevectors": 4, "frequency_cm-1": 20, "speed_km_per_s": 2.5, "lifetime_ps": 110, "percent_of_heat": 1.4}, {"branch": 1, "at": "q = (1/15, 0, 1/9)", "equivalent_wavevectors": 8, "frequency_cm-1": 16, "speed_km_per_s": 2.0, "lifetime_ps": 76, "percent_of_heat": 1.3}, {"branch": 3, "at": "q = (2/15, 1/15, 1/9)", "equivalent_wavevectors": 16, "frequency_cm-1": 57, "speed_km_per_s": 3.9, "lifetime_ps": 11, "percent_of_heat": 1.1}, {"branch": 3, "at": "q = (1/15, 1/15, 0)", "equivalent_wavevectors": 4, "frequency_cm-1": 38, "speed_km_per_s": 4.5, "lifetime_ps": 24, "percent_of_heat": 1.0}, {"branch": 3, "at": "q = (1/15, 1/15, 1/9)", "equivalent_wavevectors": 8, "frequency_cm-1": 39, "speed_km_per_s": 4.3, "lifetime_ps": 14, "percent_of_heat": 1.0}, {"branch": 2, "at": "q = (2/15, 1/15, 1/9)", "equivalent_wavevectors": 16, "frequency_cm-1": 35, "speed_km_per_s": 2.7, "lifetime_ps": 21, "percent_of_heat": 1.0}], "heat_capacity_weighted_anharmonic_linewidth_percent_of_frequency": 2.3, "cubic_forces_at_classical_thermal_displacements_percent_of_harmonic": 12, "four_phonon_percent_of_heat_carrying_phonons_scattering": 7, "tunnelling_percent_of_conductivity": 2}, "ground_state": {"method": "r²SCAN", "program": "dft", "energy_above_hull_meV_per_atom": 0, "magnetic_order": "antiferromagnetic", "kind_of_order_is_decided_in_this_method": false}, "notes_on_the_results": {"notes": ["The forces are those of the antiferromagnetic state that was calculated, at 0 K. Its spins then have less symmetry than the crystal, so the fit averages the force constants over their domains, and misses the harmonic forces by 3.6%. Heat that the spins carry is left out, and so is their scattering of phonons. That scattering would lower the lattice's part, above all where the spins are disordered. In our test at 300 K, MnF₂, MnO and MnTe, and NiO and Fe₂O₃ with a U, came out at 0.7 to 1.4 times their measured conductivities, but Cr₂O₃ at 3.4 times.", "The conductivity would be 8% higher without four-phonon scattering, and 2% lower in the relaxation-time approximation.", "Our own correction for the longest sound waves, which phono3py's mesh samples poorly, gives 6% of the conductivity.", "By the fitted force constants, the lowest optical mode at Γ is 94 cm⁻¹, moving the atoms mostly perpendicular to c, with 86% of its kinetic energy on Cl and 14% on U; and the lowest mode of the waves that double the cell, at Z, is 21 cm⁻¹, moving the atoms mostly perpendicular to c, with 95% of its kinetic energy on U. Under 40 cm⁻¹ the fit can be off by tens of cm⁻¹, and can hide a weak instability. A mode can be low because its atoms are heavy, so these shares needn't show which atom is held most loosely.", "The fitted force constants give no imaginary phonon.", "Its harmonic spectrum, by frozen waves, leaves it unsettled whether any mode is imaginary.", "The remaining notes are on the crystal's structure and ground state.", "The magnetic order is undecided, since a start with parallel spins from this structure ends lower.", "Relaxed from the crystal's structure, a start with parallel spins ends as low or lower, so the magnetic order is in doubt."]}, "run_times": {"this_property": ["Drawing of randomly displaced supercells: 1 s on 4 vCPUs (AMD EPYC).", "r²SCAN single point, 58 runs (spin-polarised): from 52 s (48 atoms, 18 k-points) to 11 min (60 atoms, 3×3×3 k-mesh) on 16 vCPUs (AMD EPYC), summing to 3.2 h.", "phono3py and FourPhonon, phonon Boltzmann transport with three-phonon scattering and randomly sampled four-phonon processes, after a fit of force constants to given forces (6 atoms, 2,025 three-phonon q-points): 3.7 min on 16 vCPUs (AMD EPYC).", "Together these used 52 vCPU-hours."]}}